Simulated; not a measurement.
{"formula": "Pb3TiO6", "space_group": "Cmc2_1", "property": "dielectric response", "method": {"name": "r²SCAN perturbation theory, at 0 K", "program": "dft", "known_error": "In our tests of r²SCAN on salts of Pb or Bi, without spin–orbit coupling, no electronic permittivity under 10 was compared with a measurement."}, "notes": ["r²SCAN can greatly overstate the polar distortion of a salt of Pb or Bi, and the frequencies and the static permittivity may then be well off.", "The indices and the reflectance, at normal incidence, hold well below the gap and above the vibrations, and the polarisability is by Clausius and Mossotti's relation. A single permittivity is a mean over directions, and the single index and the reflectance follow from the mean electronic permittivity. The principal indices are listed lowest first, and the birefringence is their spread.", "Tensors have x along a and y in the plane of a and b, and a Born tensor is that of the atom at its site's listed position, with a row for each direction of the field. An element's sites are numbered in the structure's order.", "The listed frequencies are harmonic, at Γ and transverse, with each degenerate set given once, and a negative one is imaginary. Stability away from Γ wasn't calculated.", "The remaining notes are on the crystal's structure and ground state.", "The gap in r²SCAN is typically 20 to 30% too narrow, by our tests."], "caution": "Some of these results are doubtful; see the notes after them.", "values": {"static_permittivity": null, "electronic_permittivity": 5.8, "ionic_permittivity": null, "refractive_index": 2.41, "principal_refractive_indices": [2.402, 2.409, 2.411], "birefringence": 0.009, "reflectance_below_the_gap": 0.171, "electronic_polarisability_Å3_per_formula_unit": 22.7, "static_permittivity_tensor": null, "electronic_permittivity_tensor": [[5.81, 0, 0], [0, 5.8, 0], [0, 0, 5.77]], "born_charges_e": [{"site": "Pb1", "mean": 4.42, "tensor": [[3.57, 0, 0], [0, 4.59, -0.29], [0, -0.23, 5.1]]}, {"site": "Pb2", "mean": 3.42, "tensor": [[3.82, 0.69, 0.44], [0.37, 3.54, -0.17], [0.38, -0.1, 2.9]]}, {"site": "Ti", "mean": 3.77, "tensor": [[2.84, 0, 0], [0, 4.13, -0.41], [0, -0.5, 4.33]]}, {"site": "O1", "mean": -2.53, "tensor": [[-1.71, 0, 0], [0, -2.29, -0.92], [0, -0.4, -3.58]]}, {"site": "O2", "mean": -2.61, "tensor": [[-1.95, 0, 0], [0, -4.24, -0.13], [0, 0, -1.64]]}, {"site": "O3", "mean": -2.47, "tensor": [[-2.67, -0.09, -0.23], [0.07, -2.1, -0.09], [-0.05, -0.12, -2.65]]}, {"site": "O4", "mean": -2.47, "tensor": [[-2.53, 0.45, -0.15], [0.92, -2.53, 0.17], [-0.27, 0.21, -2.36]]}], "infrared_active_frequencies_cm-1": [-76, 50, 67, 68, 72, 75, 81, 81, 92, 100, 115, 120, 122, 144, 160, 177, 183, 194, 197, 203, 234, 247, 254, 270, 282, 287, 323, 324, 331, 372, 383, 391, 403, 407, 419, 487, 514, 590, 614, 629, 697, 698, 789, 798], "permittivity_that_each_adds": null, "other_optical_frequencies_cm-1": [-36, 43, 82, 86, 100, 118, 190, 233, 244, 316, 353, 476, 614], "highest_polar_longitudinal_frequency_cm-1": 827}, "structure": {"cell": {"a": 9.422, "b": 12.106, "c": 5.428}, "sites": [["Pb", "4a", 0, 0.092, 0], ["Pb", "8b", 0.1904, 0.3976, 0.0466], ["Ti", "4a", 0, 0.2729, 0.5668], ["O", "4a", 0, 0.234, 0.2396], ["O", "4a", 0, 0.4166, 0.5878], ["O", "8b", 0.1464, 0.0172, 0.2752], ["O", "8b", 0.1466, 0.2148, 0.7567]], "relaxed_in": "r²SCAN", "starting_structure": "a calculated one from the Alexandria database"}, "ground_state": {"method": "r²SCAN", "program": "dft", "energy_above_hull_meV_per_atom": 105, "magnetic_order": "none"}, "notes_on_the_results": {"notes": ["The static permittivity is too unsure to count as a result. A vibration at Γ is imaginary, at 76i cm⁻¹, so in r²SCAN the crystal would distort, unless zero-point motion or heat holds it. The ions' response holds only at a minimum. Moving the atoms along the vibration at 76i cm⁻¹ would lower the space group to Cc. From the electrons and the real vibrations alone, the static permittivity would be 37.7 along a, 24.4 along b and 23.1 along c, with a mean of 28.4.", "The lowest optical vibration's kinetic energy is 92% O, and the highest one's 81% O and 19% Ti.", "By site, the lowest vibration's kinetic energy is 43% O4, 22% O2, 15% O3 and 12% O1.", "With so narrow a gap the electronic permittivity can be far off."]}, "run_times": {"this_property": ["r²SCAN DFPT Γ-point phonons, permittivity and Born charges with their ground state (20 atoms, 54 k-points, further k-points of its own for the field's response): 2.1 min on 16 vCPUs (AMD EPYC)."]}}